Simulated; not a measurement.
{"formula": "Li2In(HPO4)(PO4)", "space_group": "P2_1", "property": "band gap", "method": {"name": "HSE06, without phonons or spin–orbit coupling, but for the values that name the coupling", "program": "dft"}, "notes": ["Coordinates of k are in the reciprocal axes of the conventional cell."], "structure": {"cell": {"a": 4.824, "b": 8.247, "c": 7.757, "beta": 103.22}, "sites": [["Li", "2a", 0.1265, 0, 0.0936], ["Li", "2a", 0.3574, 0.7315, 0.4129], ["In", "2a", 0.2456, 0.3661, 0.2537], ["H", "2a", 0.2822, 0.348, 0.7624], ["P", "2a", 0.1133, 0.0165, 0.4759], ["P", "2a", 0.3906, 0.7111, 0.0189], ["O", "2a", 0.0102, 0.4339, 0.702], ["O", "2a", 0.113, 0.5469, 0.4152], ["O", "2a", 0.1645, 0.8307, 0.9239], ["O", "2a", 0.2504, 0.1787, 0.4438], ["O", "2a", 0.2562, 0.5518, 0.0574], ["O", "2a", 0.3401, 0.9014, 0.5833], ["O", "2a", 0.3799, 0.1852, 0.0856], ["O", "2a", 0.4789, 0.2899, 0.7951]], "relaxed_in": "r²SCAN", "starting_structure": "a calculated one from the Materials Project"}, "values": {"band_gap_eV": 6.14, "gap_type": "indirect", "valence_top_at": "zone-boundary point k = (0.5, 0, −0.5)", "conduction_bottom_at": "Γ", "least_direct_gap_eV": 6.17, "least_direct_gap_at": "Γ", "band_gap_with_spin_orbit_eV": 6.14}, "ground_state": {"method": "r²SCAN", "program": "dft", "energy_above_hull_meV_per_atom": 0, "band_gap_eV": 4.96, "magnetic_order": "none"}, "notes_on_the_results": {"notes": ["Spin–orbit coupling doesn't change the gap in r²SCAN on this structure, and so is taken not to change HSE06's."], "on_the_method": {"known_error": "In our tests on 19 crystals other than halides to which it gave over 6 eV, HSE06 missed the measured gap, mostly an edge of absorption, by 0.65 eV on average, and was usually too narrow."}}, "run_times": {"this_property": ["HSE06 single point with band energies (28 atoms, 20 k-points, bands at 7 k-points): 23 s on 16 vCPUs (AMD EPYC 9R45).", "r²SCAN+SOC single point with band energies (28 atoms, 45 k-points, with a search for the band edges over many further k-points): 2.1 min on 16 vCPUs (Intel Xeon).", "Together these used 40 vCPU-minutes.", "Of these, the runs added for a study of the band edges with spin–orbit coupling (methods run: r²SCAN+SOC) used 34 vCPU-minutes.", "A calculation may also rest on runs that weren't added for it."]}}